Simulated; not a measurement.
{"formula": "K6NiSi2O8", "space_group": "P-1", "property": "effective masses", "method": {"name": "r²SCAN+U without spin–orbit coupling or phonons, as the bare bands' conductivity masses, averaged over each edge's carriers at 300 K", "program": "The DFT code and BoltzTraP2 26.3.1"}, "notes": ["A carrier's mass is the harmonic mean over directions.", "The distance to the next band is the least at one k-point, among the states within 0.1 eV of the edge.", "A density-of-states mass gives the effective density of states at 300 K, and can lie under the conductivity mass where a band isn't parabolic.", "Values are capped at 50 mₑ. A heavier mass is only rough, and the interpolation's noise can make it far too light.", "Coordinates of k are in the reciprocal axes of the conventional cell.", "The remaining notes are on the crystal's structure and ground state.", "In a compound of low-spin Fe, Co or Ni without moments, the gap in r²SCAN+U can be too wide as well as too narrow."], "caution": "Some of these results are doubtful; see the notes after them.", "values": {"electron_mass_mₑ": 4.5, "electron_masses_by_direction_mₑ": {"at 6° from [1−10]": 2.4, "at 9° from the normal to the ab plane": 4.1, "at 8° from [110]": "over 50"}, "electron_density_of_states_mass_mₑ": 7.1, "effective_density_of_conduction_states_at_300_K_per_cm3": 4.7e+20, "conduction_bottom_at": "Γ", "distance_to_the_next_conduction_band_eV": 0.77, "hole_mass_mₑ": "over 50", "hole_masses_by_direction_mₑ": {"at 5° from [1−1−1]": 30, "at 20° from [11−1]": "over 50", "at 25° from [101]": "over 50"}, "hole_density_of_states_mass_mₑ": 27, "effective_density_of_valence_states_at_300_K_per_cm3": 3.4e+21, "valence_top_at": "zone-boundary point k = (0.5, 0.5, 0)", "distance_to_the_next_valence_band_eV": 0.02}, "structure": {"cell": {"a": 6.167, "b": 6.663, "c": 7.437, "alpha": 83.86, "beta": 87.76, "gamma": 69.6}, "sites": [["K", "2i", 0.2011, 0.1955, 0.5261], ["K", "2i", 0.2729, 0.3077, 0.0533], ["K", "2i", 0.3428, 0.6662, 0.3366], ["Ni", "1a", 0, 0, 0], ["Si", "2i", 0.2181, 0.7433, 0.7699], ["O", "2i", 0.02, 0.0374, 0.2473], ["O", "2i", 0.1684, 0.5364, 0.7104], ["O", "2i", 0.2466, 0.734, 0.993], ["O", "2i", 0.4367, 0.7785, 0.6614]], "relaxed_in": "r²SCAN+U (U = 2.4 eV on Ni)", "starting_structure": "a guess, made by putting other elements into another crystal's structure, and relaxing or resizing it with learned potentials"}, "ground_state": {"method": "r²SCAN+U", "program": "dft", "energy_above_hull_meV_per_atom": 27, "magnetic_order": "none"}, "notes_on_the_results": {"notes": ["Electrons, whose edge lies at Γ: 2.37 mₑ at 6° from [1−10], 4.11 at 9° from the normal to the ab plane and 370 at 8° from [110], with a harmonic mean of 4.49. Their density-of-states mass, with all bands and valleys, is 7.06 mₑ. At the edge's own wavevector, the next band lies 0.77 eV higher. Among the states within 0.1 eV of the edge, that vertical distance is no smaller.", "The valence band comes within 0.02 eV of its top at Γ too.", "Holes, whose edge lies at the zone-boundary point k = (0.5, 0.5, 0): 29.7 mₑ at 5° from [1−1−1], 96 at 20° from [11−1] and 190 at 25° from [101], with a harmonic mean of 61. Their band comes within 0.02 eV of that edge at Γ, where the gap counts as direct. Their density-of-states mass, with all bands and valleys, is 26.6 mₑ. At the edge's own wavevector, the next band lies 0.06 eV lower. Among the states within 0.1 eV of the edge, that vertical distance falls to about 0.02 eV."], "on_the_method": {"known_error": "We have no test on bands as narrow as its electrons' and holes', whose masses depend strongly on the functional and the U, and whose real carriers often hop as small polarons."}}, "run_times": {"this_property": ["r²SCAN+U single point with band energies, 4 runs (17 atoms, 144 k-points): from 31 s to 42 s (both of those: bands at 320 k-points) on 16 vCPUs (Intel Xeon), summing to 2.4 min.", "BoltzTraP2, band interpolation and Boltzmann transport (17 atoms, 4 bands, 375 irreducible k-points): 3 s on 4 vCPUs (AMD EPYC).", "Together these used 39 vCPU-minutes."]}}